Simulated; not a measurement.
{"formula": "Sc2O3", "space_group": "Ia-3", "property": "a dopant's or impurity's charge states, levels and formation energy", "of": {"defect": "interstitial Cl"}, "series": ["Guests between the atoms in Sc2O3 (Ia-3)", "Cl between the atoms in different crystals"], "results": {"r²SCAN": {"method": {"name": "r²SCAN supercell at one k-point, searched from several starting structures in PBEsol, with more supplied afterwards, corrected for its size, and set against HSE06's band edges, with the energies of the states that are stable or nearly so from a larger supercell of 160 atoms", "program": "VASP 6.6.1 for the supercells and the alignment of the band edges, and our DFT code for the host's permittivities, gap in HSE06 and competing phases, with our own scripts for the search, the relaxations and the size correction", "known_error": "As it's run here, against 10 measured levels of interstitials (all in Si or Ge), this method was 0.08 eV off on average, or 7% of the gap (18% at worst), where guessing mid-gap is 27% off. Any that it didn't find in the gap (2) count as at its edge. That passed our mark. The tests of the method as it's run here weren't blind: the calculation, and our rules for which values count, were refined after results on those cases had been seen, though nothing was fitted to them. Formation energies were checked only for 8 interstitial 3d metals in Si, and were 0.43 eV (16%) from measured ones on average, and mostly too low.", "formation_energies": "They are VASP's, all lowered by 0.21 eV, which is our DFT code's difference from it on single points at a charge of −1, each with its own elements. That is because VASP's PAW files here are lighter."}, "values": {"host_band_gap_in_HSE06_eV": 5.69, "stable_charges": [3, 2, 1, -1], "further_charges_may_be_stable": true, "transition_levels": [{"charges": "+3/+2", "above_valence_band_eV": 0.4, "below_conduction_band_eV": 5.3}, {"charges": "+2/+1", "above_valence_band_eV": 0.53, "below_conduction_band_eV": 5.16}, {"charges": "+1/-1", "above_valence_band_eV": 2.18, "below_conduction_band_eV": 3.51}], "formation_energy_with_fermi_level_at_valence_band_top_eV": {"+3": 1.89, "+2": 2.29, "+1": 2.82, "0": 5.37, "-1": 7.18}, "formation_energy_with_fermi_level_in_mid_gap_eV": 4.34, "growth_for_these_energies": {"favours_the_defect": "most", "chemical_potentials_from_elements_at_0_K_eV": {"Cl": -1.2}, "in_equilibrium_with": ["Cl₂ gas at 1000 K and 1 bar"]}, "unpaired_electrons": {"+3": 0, "+2": 1, "+1": 0, "-1": 0}, "capture_of_a_carrier": {"charge_before": 0, "captures": "electron", "zero_phonon_line_eV": 3.88, "relaxation_energy_eV": 1.46, "mean_phonon_energy_meV": 55, "huang_rhys_factor": 26.4, "classical_barrier_to_nonradiative_capture_eV": 1.0, "emission_peak_if_radiative_eV": 2.42, "emission_width_at_300_K_eV": 0.75}}, "bader_charges": {"method": "Bader's partition of r²SCAN's density in our DFT code, on VASP's structures and spins, in units of e. They are usually much smaller than formal charges.", "by_the_cell's_charge": {"+3": {"guest": 0.75, "nearest_neighbours": [{"element": "O", "count": 3, "mean_charge": -1.01, "in_the_perfect_crystal": -1.4}]}, "+2": {"guest": -0.71, "nearest_neighbours": [{"element": "Sc", "count": 4, "mean_charge": 2.06, "in_the_perfect_crystal": 2.1}, {"element": "O", "count": 4, "mean_charge": -1.17, "in_the_perfect_crystal": -1.4}]}, "+1": {"guest": -0.73, "nearest_neighbours": [{"element": "Sc", "count": 4, "mean_charge": 2.06, "in_the_perfect_crystal": 2.1}, {"element": "O", "count": 2, "mean_charge": -1.05, "in_the_perfect_crystal": -1.4}]}, "−1": {"guest": -0.7, "nearest_neighbours": [{"element": "Sc", "count": 4, "mean_charge": 2.06, "in_the_perfect_crystal": 2.1}, {"element": "O", "count": 6, "mean_charge": -1.35, "in_the_perfect_crystal": -1.4}]}}}, "second_code": {"method": "Our DFT code repeated the stable states in r²SCAN as single points on VASP's structures and spins, with its own PAW files and its own energies of the elements. It then searched each for a lower electronic state, with the spin free and the atoms held. The structures, the band edges, any change in a larger supercell and any hydrogen-like estimate are taken from the first calculation, so those aren't checked.", "levels_above_valence_band": {"(+3/+2)": {"VASP_eV": 0.4, "dft_eV": 0.24, "difference_as_percent_of_the_gap": -2.8}, "(+2/+1)": {"VASP_eV": 0.53, "dft_eV": 0.58, "difference_as_percent_of_the_gap": 0.8}, "(+1/−1)": {"VASP_eV": 2.18, "dft_eV": 2.19, "difference_as_percent_of_the_gap": 0.2}}, "formation_energy_from_the_elements_in_mid_gap": {"VASP_eV": 3.35, "dft_eV": 3.14, "difference_as_percent": -6.4}, "search_by_charge": {"+3": "It found no state more than 0.05 eV lower.", "+2": "It found no state more than 0.05 eV lower.", "+1": "It found no state more than 0.05 eV lower.", "−1": "It found no state more than 0.05 eV lower."}}, "g0w0": {"method": "Our DFT code ran G₀W₀ from r²SCAN, without spin–orbit coupling, on the host's own cell, with a k-mesh of 2×2×2, and on the defect's closed shells, with the supercell's 80 sites and one k-point. A closed shell's quasiparticle gives the level with the atoms held, and our own code corrects that for the cell's size, taking its charge as a point. VASP's energy of the relaxation that follows is added where an electron leaves, and subtracted where one arrives. A level that takes several electrons at once is the mean of its steps. These levels weren't converged in the cell's size or checked against measurements, and a d or f level can depend strongly on the functional from which G₀W₀ starts.", "host's_gap_eV": 6.34, "levels": {"(+3/+2)": {"r²SCAN's_level_as_percent_of_HSE06's_gap": 7, "G₀W₀'s_level_above_its_valence_band_eV": 0.56, "as_percent_of_its_gap": 9, "steps": [{"from_charge": 3, "to_charge": 2, "G₀W₀'s_level_with_the_atoms_held_eV": 3.29, "r²SCAN's_relaxation_energy_eV": 2.71, "change_in_a_larger_supercell_eV": -0.01}]}, "(+2/+1)": {"r²SCAN's_level_as_percent_of_HSE06's_gap": 9, "no_value_in_G₀W₀": "Some of the charge went to a band."}, "(+1/−1)": {"r²SCAN's_level_as_percent_of_HSE06's_gap": 38, "no_value_in_G₀W₀": "Some of the charge went to a band."}}}}, "HSE06": {"method": {"name": "HSE06 supercell at one k-point, with the atoms relaxed from where r²SCAN left them after a search in PBEsol, and also from where the other hybrid did, and from the structures that were supplied afterwards, and corrected for its size, with r²SCAN's changes of energy in a larger supercell of 160 atoms", "program": "Our DFT code, after the semilocal runs in VASP 6.6.1, with our own scripts for the search, the relaxations and the size correction", "known_error": "As it's run here, against 9 measured levels of interstitials (all in Si or Ge), this method was 0.13 eV off on average, or 12% of the gap (28% at worst), where guessing mid-gap is 26% off. Any that it didn't find in the gap (2) count as at its edge. That missed our pass mark, since it lacked over a fifth of the levels. It gave no value for 1 more. The tests of the method as it's run here weren't blind: the calculation, and our rules for which values count, were refined after results on those cases had been seen, though nothing was fitted to them."}, "values": {"host_band_gap_eV": 5.71, "stable_charges": [3, 2, 1, -1], "further_charges_may_be_stable": true, "transition_levels": [{"charges": "+3/+2", "above_valence_band_eV": 0.39, "below_conduction_band_eV": 5.32}, {"charges": "+2/+1", "above_valence_band_eV": 0.59, "below_conduction_band_eV": 5.12}, {"charges": "+1/-1", "above_valence_band_eV": 2.32, "below_conduction_band_eV": 3.4}]}}, "DD-RSH-CAM": {"method": {"name": "DD-RSH-CAM supercell at one k-point, with the atoms relaxed from where r²SCAN left them after a search in PBEsol, and from the structures that were supplied afterwards, and corrected for its size, with r²SCAN's changes of energy in a larger supercell of 160 atoms", "program": "Our DFT code, after the semilocal runs in VASP 6.6.1, with our own scripts for the search, the relaxations and the size correction", "known_error": "As it's run here, against 9 measured levels of interstitials (all in Si or Ge), this method was 0.23 eV off on average, or 20% of the gap (54% at worst), and mostly too high, where guessing mid-gap is 26% off. Any that it didn't find in the gap (2) count as at its edge. That missed our pass mark, since it lacked over a fifth of the levels. It gave no value for 1 more. The tests of the method as it's run here weren't blind: the calculation, and our rules for which values count, were refined after results on those cases had been seen, though nothing was fitted to them."}, "values": {"host_band_gap_eV": 7.28, "stable_charges": [3, 2, 1, -1], "further_charges_may_be_stable": true, "transition_levels": [{"charges": "+3/+2", "above_valence_band_eV": 0.87, "below_conduction_band_eV": 6.41}, {"charges": "+2/+1", "above_valence_band_eV": 1.48, "below_conduction_band_eV": 5.79}, {"charges": "+1/-1", "above_valence_band_eV": 3.21, "below_conduction_band_eV": 4.06}]}}}, "agreement": "The functionals r²SCAN, HSE06 and DD-RSH-CAM agree that this defect can turn positive (a donor level) or negative (an acceptor level), and that it is stable at a charge of +3, +2, +1 and −1. A level counts here however deep it is, and needn't dope the crystal. Further charges may be stable in each. Of the levels that can be compared, (+2/+1) differs most: r²SCAN, HSE06 and DD-RSH-CAM put it 9%, 10% and 20% of the way up their gaps, and differ by 11% of the gap. These results aren't independent: they share the structures that were supplied, the hybrids otherwise start from r²SCAN's structures and spins, or from each other's, and try no other charge, and r²SCAN takes HSE06's band edges.", "formation_energy_from_the_elements_in_mid_gap": {"about": "The guest comes from its element at 0 K, and any atom that it replaces returns to its own, so no compound limits their chemical potentials. The Fermi level is in the middle of HSE06's gap, and each method has its own lowest charge there. The elements have r²SCAN's structures and magnetic orders in each method, but for weak moments and moves worth under 0.05 eV, and any change that r²SCAN found in a larger supercell is added in each. Unless it's noted otherwise, the r²SCAN and rev-vdW-DF2 values are VASP's, shifted by our DFT code's difference from it on single points in r²SCAN. The HSE06 value comes from the same code and supercells as its levels, with no dispersion forces. The rev-vdW-DF2 value comes from single points in VASP on r²SCAN's structures and spins, at each charge within 0.5 eV of the lowest in r²SCAN. HSE06's and rev-vdW-DF2's formation energies haven't been checked against measurements. The shift of VASP's values is 0.21 eV downwards.", "r²SCAN": {"program": "VASP, shifted towards our DFT code", "charge": -1, "energy_eV": 3.14}, "HSE06": {"program": "our DFT code", "charge": -1, "energy_eV": 3.43, "by_charge_with_fermi_level_at_valence_band_top_eV": {"+3": 0.67, "+2": 1.06, "+1": 1.66, "−1": 6.29}}, "rev-vdW-DF2": {"program": "VASP, shifted towards our DFT code", "charge": -1, "energy_eV": 2.72}, "agreement": {"on_the_sign": "they agree", "spread_eV": 0.71, "spread_as_percent_of_the_mean_size": 23}}, "explaining_quantities": {"about": "These are for the first supercell, and the charges that came out stable, except those whose energy is only an estimate. Each functional relaxes from the last one's structure, and stops once it's predicted to gain under 8 meV more (16 in r²SCAN, after its first step), so distances may be a few hundredths of an Å off its own minimum, or still the last one's. One k-point can split bonds that should be equal, by as much as 6% for a soft centre in a narrow gap, and so a splitting of that size doesn't show a real distortion. A guest's move off its site may be false too. Orbitals are Kohn–Sham ones at the supercell's one k-point, which misses the band edges, and count from that functional's own valence-band top with no correction for the cell's charge, so they aren't transition levels. The nearest atoms needn't all be bonded.", "host_band_edges_on_r²SCAN's_structure_with_the_mean_potentials_aligned": {"r²SCAN": {"valence_band_top_eV": 0.0, "conduction_band_bottom_eV": 4.45}, "HSE06": {"valence_band_top_eV": -0.68, "conduction_band_bottom_eV": 5.02}}, "host_static_permittivity_in_r²SCAN_principal_values": [15.6, 15.6, 15.6], "r²SCAN": {"moments_and_shares": "within VASP's atomic spheres", "by_charge": {"+3": {"nearest_atoms_Å": {"O": [1.74, 1.79, 2.0], "Sc": [2.62]}, "largest_move_of_a_host_atom_Å": 1.55, "the_cell's_moment_μB": 0, "highest_filled_orbital": {"eV": -0.14, "percent_on_the_guest": 0}, "lowest_empty_orbital": {"eV": 2.24, "percent_on_the_guest": 39}}, "+2": {"nearest_atoms_Å": {"Sc": [2.38, 2.43, 2.45, 2.58], "O": [2.66, 2.68, 2.86, 2.88, 2.92]}, "largest_move_of_a_host_atom_Å": 2.69, "the_cell's_moment_μB": 1, "moment_on_the_guest_μB": 0.02, "highest_filled_orbital": {"eV": -0.09, "percent_on_the_guest": 5}, "lowest_empty_orbital": {"eV": 0.44, "percent_on_the_guest": 2}}, "+1": {"nearest_atoms_Å": {"Sc": [2.34, 2.43, 2.46, 2.56], "O": [2.65, 2.68, 2.86, 2.88]}, "largest_move_of_a_host_atom_Å": 2.64, "the_cell's_moment_μB": 0, "highest_filled_orbital": {"eV": -0.03, "percent_on_the_guest": 2}, "lowest_empty_orbital": {"eV": 4.56, "percent_on_the_guest": 0}}, "-1": {"no_atom_moved_in_this_functional": true, "nearest_atoms_Å": {"Sc": [2.38, 2.38, 2.38, 2.71], "O": [2.51, 2.51, 2.52, 2.74, 2.74, 2.75]}, "largest_move_of_a_host_atom_Å": 0.61, "the_cell's_moment_μB": 0, "highest_filled_orbital": {"eV": 0.48, "percent_on_the_guest": 20}, "lowest_empty_orbital": {"eV": 4.73, "percent_on_the_guest": 0}}}}, "HSE06": {"moments_and_shares": "Hirshfeld's and Voronoi's, in our DFT code", "by_charge": {"+3": {"nearest_atoms_Å": {"O": [1.57, 1.59, 2.37], "Sc": [2.61]}, "largest_move_of_a_host_atom_Å": 1.56, "the_cell's_moment_μB": 0, "highest_filled_orbital": {"eV": 0.04, "percent_on_the_guest": 3}, "lowest_empty_orbital": {"eV": 4.63, "percent_on_the_guest": 35}}, "+2": {"nearest_atoms_Å": {"Sc": [2.38, 2.42, 2.44, 2.57], "O": [2.68, 2.73, 2.85, 2.89, 2.92, 2.96]}, "largest_move_of_a_host_atom_Å": 2.77, "the_cell's_moment_μB": 1, "moment_on_the_guest_μB": 0.01, "highest_filled_orbital": {"eV": -0.11, "percent_on_the_guest": 6}, "lowest_empty_orbital": {"eV": 2.04, "percent_on_the_guest": 2}}, "+1": {"nearest_atoms_Å": {"Sc": [2.36, 2.44, 2.46, 2.56], "O": [2.66, 2.67, 2.86, 2.88]}, "largest_move_of_a_host_atom_Å": 2.63, "the_cell's_moment_μB": 0, "highest_filled_orbital": {"eV": -0.04, "percent_on_the_guest": 3}, "lowest_empty_orbital": {"eV": 5.85, "percent_on_the_guest": 1}}, "-1": {"nearest_atoms_Å": {"Sc": [2.37, 2.37, 2.38, 2.74], "O": [2.51, 2.52, 2.52, 2.75, 2.75, 2.76]}, "largest_move_of_a_host_atom_Å": 0.6, "the_cell's_moment_μB": 0, "highest_filled_orbital": {"eV": 0.5, "percent_on_the_guest": 21}, "lowest_empty_orbital": {"eV": 6.01, "percent_on_the_guest": 0}}}}, "DD-RSH-CAM": {"moments_and_shares": "Hirshfeld's and Voronoi's, in our DFT code", "by_charge": {"+3": {"nearest_atoms_Å": {"O": [1.54, 1.56, 2.42], "Sc": [2.6]}, "largest_move_of_a_host_atom_Å": 1.56, "the_cell's_moment_μB": 0, "highest_filled_orbital": {"eV": 0.07, "percent_on_the_guest": 4}, "lowest_empty_orbital": {"eV": 6.27, "percent_on_the_guest": 33}}, "+2": {"nearest_atoms_Å": {"Sc": [2.39, 2.42, 2.44, 2.58], "O": [2.68, 2.73, 2.85, 2.88, 2.92, 2.95]}, "largest_move_of_a_host_atom_Å": 2.77, "the_cell's_moment_μB": 1, "moment_on_the_guest_μB": 0.01, "highest_filled_orbital": {"eV": -0.1, "percent_on_the_guest": 8}, "lowest_empty_orbital": {"eV": 3.85, "percent_on_the_guest": 1}}, "+1": {"nearest_atoms_Å": {"Sc": [2.35, 2.44, 2.46, 2.56], "O": [2.67, 2.67, 2.86, 2.88]}, "largest_move_of_a_host_atom_Å": 2.63, "the_cell's_moment_μB": 0, "highest_filled_orbital": {"eV": -0.03, "percent_on_the_guest": 3}, "lowest_empty_orbital": {"eV": 7.33, "percent_on_the_guest": 2}}, "-1": {"nearest_atoms_Å": {"Sc": [2.38, 2.38, 2.38, 2.75], "O": [2.52, 2.53, 2.53, 2.76, 2.76, 2.76]}, "largest_move_of_a_host_atom_Å": 0.61, "the_cell's_moment_μB": 0, "highest_filled_orbital": {"eV": 0.62, "percent_on_the_guest": 23}, "lowest_empty_orbital": {"eV": 7.57, "percent_on_the_guest": 0}}}}}, "structure": {"host": {"relaxed_in": "r²SCAN", "relaxed_by": "our DFT code", "cell": {"a": 9.834}, "sites": [["Sc", "8a", 0, 0, 0], ["Sc", "24d", 0.2859, 0, 0.25], ["O", "48e", 0.0955, 0.1415, 0.6312]], "starting_structure": "a measured one from the Crystallography Open Database"}, "defect_in_r²SCAN": {"supercell_vectors_Å": [[0.0, 0.0, -9.834], [0.0, 9.834, 0.0], [9.834, 0.0, 0.0]], "the_16_nearest_atoms_from_the_guest_by_charge_Å": {"+3": [["O", 0.63, -1.43, 0.76], ["O", 0.79, 0.64, -1.48], ["O", -1.65, 0.86, 0.73], ["Sc", -1.54, -1.49, -1.49], ["O", 0.34, -2.05, -1.96], ["O", -2.01, 0.39, -2.04], ["O", -2.09, -1.96, 0.4], ["Sc", 1.86, 2.28, -0.55], ["O", 2.9, 0.7, 0.34], ["Sc", 2.24, -0.55, 1.94], ["Sc", -0.64, 1.9, 2.28], ["O", 0.64, 0.31, 2.96], ["O", 0.27, 2.96, 0.7], ["Sc", 1.87, -2.75, -0.65], ["Sc", -0.7, 1.91, -2.73], ["Sc", -2.78, -0.61, 1.91]], "+2": [["Sc", -1.94, 0.98, -0.97], ["Sc", 1.32, -1.95, -0.59], ["Sc", 1.15, 1.05, 1.9], ["Sc", -1.37, -1.34, 1.72], ["O", -0.26, 1.83, -1.91], ["O", 2.27, -0.68, 1.25], ["O", -0.19, -2.77, 0.69], ["O", -2.8, -0.54, 0.35], ["O", 2.13, -0.55, -1.93], ["O", 0.18, -0.52, 2.92], ["O", 2.11, 2.16, 0.38], ["O", -2.41, 2.15, 0.69], ["O", 3.24, -0.6, 0.28], ["O", 0.21, -2.71, -2.0], ["O", -0.3, 2.16, 2.65], ["O", -2.44, -0.44, -2.38]], "+1": [["Sc", -1.9, 0.95, -0.96], ["Sc", 1.45, -1.87, -0.54], ["Sc", 1.23, 0.97, 1.9], ["Sc", -1.33, -1.36, 1.71], ["O", -0.23, 1.82, -1.92], ["O", 2.22, -0.78, 1.28], ["O", -2.79, -0.56, 0.34], ["O", -0.15, -2.79, 0.71], ["O", 2.11, -0.56, -2.04], ["O", 0.2, -0.57, 2.93], ["O", 2.14, 2.13, 0.4], ["O", -2.38, 2.13, 0.69], ["O", 3.26, -0.74, 0.24], ["O", 0.28, -2.72, -1.96], ["O", -0.24, 2.12, 2.63], ["O", -2.41, -0.45, -2.38]], "-1": [["Sc", 0.91, 1.19, -1.84], ["Sc", 1.16, -1.85, 0.94], ["Sc", -1.85, 0.93, 1.18], ["O", -0.22, -1.14, 2.23], ["O", -1.15, 2.22, -0.21], ["O", 2.22, -0.18, -1.17], ["Sc", -1.58, -1.56, -1.56], ["O", -0.24, -0.34, -2.71], ["O", -0.36, -2.71, -0.22], ["O", -2.72, -0.22, -0.35], ["O", 2.34, -0.34, 1.88], ["O", 1.87, 2.36, -0.34], ["O", -0.35, 1.89, 2.35], ["Sc", 3.23, 0.77, 0.36], ["Sc", 0.75, 0.36, 3.25], ["Sc", 0.35, 3.25, 0.77]]}}}, "notes": {"on all the methods": ["Charges from +3 to −1 were calculated, in a supercell of 80 atoms whose images lie 9.8 Å apart. There, at one mean-value k-point, away from Γ, VASP relaxed 93 defect structures with PBEsol, and then, with r²SCAN, the best at each charge that the defect held. A relaxation stops, often at its first step in the second functional, once it is predicted to gain under 4 meV more in the first or 8 meV in the second (16 after its first step), and that gain is counted. One that runs out of steps may have up to 50 meV left. The size correction (after Kumagai and Oba) uses a static permittivity of 15.6. Of the structures in PBEsol, 60 began from random places, at charges of +3, +2, +1, 0 and −1. Where PBEsol left other forms near the best there, the lowest few were relaxed in r²SCAN too. Last, nine in PBEsol began from the best structure of a nearby charge. That stage, with its finds carried to nearby charges, lowered the first supercell's own state by 0.07 eV at +1. Since the first supercell's size can decide between close structures, one more of them, at a charge of −1, was relaxed in r²SCAN in a larger one too. No clearly lower state came of that. After all that, three more structures were supplied, since other runs of ours suggested a lower state or a further stable charge. At +3, +2 and +1 there were three that we had reached by relaxations, at this charge or others, from a structure that a separate search of ours by DFT had found for the same defect in another supercell. Each was relaxed in r²SCAN in the first supercell and, if it was sound there, in the larger one, which decides. That lowered r²SCAN's own state by 0.57 eV at +2 and 0.65 eV at +1. At +3 it came to no usable end in r²SCAN. Each form that we had reached so was also tried in PBEsol at any nearby charge where it seemed promising, and only the best were supplied.", "But for what was supplied, only its likeliest places and some random ones were calculated, so a lower one may have been missed.", "A guest that takes a host atom's site, and leaves that atom between the others, can count as this defect too, but the search often misses such forms. The values aren't compared with those of the two as separate defects, which may cost less.", "At a charge of +2 and +1 it has in effect taken one O's site in the first supercell, so the atom without a site is the host's.", "Only the nearest neighbours are listed, so longer bonds may be left out.", "Every value leaves out spin–orbit coupling, which in r²SCAN hardly changes the host's gap.", "The host was relaxed with its symmetry kept. On a coarser k-mesh that both codes took, VASP's gap with the supercell's PAW files differs from our DFT code's in HSE06 by −0.010 eV (−0.2%), and in DD-RSH-CAM by +0.015 eV (+0.2%).", "DD-RSH-CAM's share of exact exchange comes from the electronic permittivity in r²SCAN, and wasn't made self-consistent. Fitted to the screening in the random-phase approximation on r²SCAN's bands, its inverse range is 1.45 Å⁻¹.", "The search can still miss a lower structure. In 91 settled defects of a random sample, twelve further random starting structures at each charge that they held lowered the least energy at some Fermi level by over 0.1 eV in 11, in r²SCAN's first supercell. The median of those falls was 0.4 eV (17% of the gap), and the largest 1.9 eV. Counting unstable charges too, 27 of 424 states fell by over 0.1 eV. This record's values include no such further random structures.", "At a charge of +1, the stage with random starts replaced the search's earlier state, for a gain of under 0.5 eV. That earlier state didn't go on to any larger supercell or hybrid, where it could be the lower. ", "To scale any error here, 0.1 eV is 1.8% of this crystal's gap in HSE06. The tests and other runs of ours that the methods' notes cite mostly used earlier builds of the programs."], "on r²SCAN": ["Aligned by the mean electrostatic potential, HSE06's valence-band top lies 0.68 eV below r²SCAN's, and its conduction-band bottom 0.57 eV above r²SCAN's, whose gap is 4.45 eV with the supercell's settings. Unless it is said below, a deep level stays put while those edges move, so its depth changes by that edge's shift.", "With r²SCAN, VASP also relaxed the states that are stable or nearly so in a larger supercell, of 160 atoms whose images lie 13.9 Å apart, and corrected them likewise. That changed their energies by −0.01 eV at +3, −0.02 eV at +2, −0.04 eV at +1, −0.10 eV at 0 and −0.13 eV at −1. The results include those changes, while the structures and the relaxation that follows a capture are the first cell's. Any other charge takes the change of the nearest one that was repeated. Counting from the valence-band top, the first cell alone gave (+3/+2) at 0.41 eV; (+2/+1) at 0.56 eV; (+1/−1) at 2.22 eV. A still larger cell might move the formation energy by up to as much again, either way.", "The level (+1/−1) takes more than one electron at once (negative U), and there the charge 0 lies 0.37 eV higher.", "At a charge of −1, it has 4 Sc at 2.38 to 2.71 Å and 6 O at 2.51 to 2.75 Å. At a charge of +1, it has 4 Sc at 2.34 to 2.56 Å and 2 O at 2.65 to 2.68 Å, and one O atom has moved 2.6 Å away from it, and two O have formed a bond of 1.47 Å. At a charge of +2, with one unpaired electron and 81% of the atoms' spin on three O, it has 4 Sc at 2.38 to 2.58 Å and 4 O at 2.66 to 2.88 Å, and one O atom has moved 2.7 Å away from it, and two O have formed a bond of 1.37 Å. At a charge of +3, it has 3 O at 1.74 to 2.00 Å, and one Sc atom has moved 1.6 Å away from it.", "From its element at 0 K, whatever else that would form, it costs 1.20 eV less.", "At a charge of 0 the defect can capture an electron from the conduction-band bottom, which frees 3.88 eV. The atoms then move, by 4.7 amu^½ Å in mass-weighted distance, and give 1.46 eV to phonons, so the emission peaks at 2.42 eV. Of that relaxation, 0.32 eV is the correction for the cell's size, mostly for the ions' polarisation beyond it. The motion and its forces are only those within the cell. By the forces that set off that motion, the phonons' mean energy is 55 meV, and so the Huang–Rhys factor is 26. That makes the band 0.67 eV wide at half its height in the cold, and 0.75 eV at 300 K. The two states' parabolas cross 1.0 eV up, which is the classical barrier to capture without light. Any error in HSE06's gap passes into these energies. This capture is at the level (0/−1), 1.81 eV above the valence-band top and 3.88 eV below the conduction-band bottom. That isn't among the levels above, since the state at a charge of 0 misses being stable by 0.37 eV where it comes nearest. In that state, with one unpaired electron and 58% of the atoms' spin on one O, it has 5 O at 2.26 to 2.75 Å and 3 Sc at 2.33 to 2.61 Å, and one O atom has moved 0.8 Å away from it. Stiff modes rule the phonons' mean energy, so the Huang–Rhys factor is a lower bound. In our tests of an earlier version of this method in GaN, emission peaks were 0.15 to 0.9 eV too low, or 4 to 26% of its gap.", "The study stops at a charge of +3, though the defect may have more electrons to lose. So a level may be missing, and the formation energy too high where the Fermi level is low.", "Cl₂ is taken as no richer than at 1000 K and 1 bar, and all else is at 0 K.", "The size correction reaches 1.6 eV in the first supercell, so the energy at a charge of +3 is less sure. The level (+3/+2) lies inside r²SCAN's own valence band, and would leave the gap if it moved with that edge to HSE06's. The level (+2/+1) lies inside r²SCAN's own valence band, and would leave the gap if it moved with that edge to HSE06's. By this method, the last hole at a charge of +3 and +2 is bound hardly more deeply, if at all, than one that traps itself in the perfect crystal, which gains 0.43 eV with its self-interaction avoided. So it may belong or pass to the host, and those charges may not be stable. The charge +2 is stable by only 0.07 eV, which is within this method's error, so it may not be stable at all. HSE06 often makes so wide a gap too narrow, by a few tenths of an eV or, in the widest, by over 2 eV, so levels may lie further from one edge or both than is given, and one just inside the true gap may be missed. The edges' error also passes into the formation energies of charged states, and of those with a shallow or localised carrier.", "The chemical potentials rest on energies at 0 K in r²SCAN, by our DFT code, of the elements, the host and any competing phases, each relaxed within its symmetry and searched for lower magnetic states in small cells. Those phases were picked from lists of known and predicted crystals by earlier calculations and learned potentials' estimates, so one may have been missed. Unmeasured cells that seem to be only the host with a little of the guest weren't counted.", "Between the charges +2 and +1 this Cl's Bader charge changes by only 0.02 e, so the carriers that make that difference probably lie mostly on the host's atoms.", "Between the charges +1 and −1 this Cl's Bader charge changes by only 0.03 e, so the carriers that make that difference probably lie mostly on the host's atoms."], "on HSE06": ["Our DFT code then relaxed the perfect cell and nine of the defect's structures in HSE06, on the same lattice. The perfect cell's atoms moved by up to 0.01 Å, which gained 0.01 eV, and the defect's structures were given the same moves beforehand. The valence-band top and the gap of 5.71 eV are HSE06's by our DFT code for the crystal's own cell, whose atoms were relaxed likewise, but on a k-mesh and with its symmetry kept. That widened the gap by 0.02 eV.", "At each structure's end our DFT code searched for a lower electronic state, with the net spin free. The atoms were held in that search, so it can miss a state that is lower only once they have moved. For the states that count it found none more than 0.03 eV lower.", "At a charge of +2 the defect was also relaxed from the structure and spin that it has in DD-RSH-CAM, which gave no clearly lower state that it holds tightly. Last, this hybrid relaxed the defect straight from each supplied structure. At +2 and +1 that gave the state that counts, whose gain on relaxing is from there. At +3 that gave no clearly lower state that is counted.", "With r²SCAN, VASP also relaxed the states that are stable or nearly so in a larger supercell, of 160 atoms whose images lie 13.9 Å apart, and corrected them likewise. That changed their energies by −0.01 eV at +3, −0.02 eV at +2, −0.04 eV at +1, −0.10 eV at 0 and −0.13 eV at −1. HSE06 wasn't run in that cell, and its energies at those charges are given the same changes. Any other charge takes the change of the nearest one that was repeated.", "As the Fermi level rises through the gap, the defect's charge goes from +3 to +2, then +1, then −1. (+3/+2) lies 0.39 eV above the valence-band top and 5.32 eV below the conduction-band bottom. (+2/+1) lies 0.59 eV above the valence-band top and 5.12 eV below the conduction-band bottom. (+1/−1) lies 2.32 eV above the valence-band top and 3.40 eV below the conduction-band bottom. It takes more than one electron at once (negative U), and there the charge 0 lies 0.59 eV higher.", "Counting from the valence-band top, the study from r²SCAN's energies, in HSE06's gap of 5.69 eV on r²SCAN's structure, has (+3/+2) at 0.40 eV; (+2/+1) at 0.53 eV; (+1/−1) at 2.18 eV.", "At a charge of −1, it has 4 Sc at 2.37 to 2.74 Å and 6 O at 2.51 to 2.76 Å. At a charge of +1, it has 4 Sc at 2.36 to 2.56 Å and 3 O at 2.66 to 2.86 Å, and one O atom has moved 2.6 Å away from it, and two O have formed a bond of 1.44 Å. At a charge of +2, with one unpaired electron and 85% of the atoms' spin on two O, it has 4 Sc at 2.38 to 2.57 Å and 4 O at 2.68 to 2.89 Å, and one O atom has moved 2.8 Å away from it, and two O have formed a bond of 1.30 Å. At a charge of +3, it has 2 O at 1.58 Å, and one Sc atom has moved 1.6 Å away from it.", "The defect's own relaxation in HSE06 gained 0.43 eV at +3, 0.17 eV at +2, 0.03 eV at +1, 0.02 eV at 0 and 0.01 eV at −1.", "The study stops at a charge of +3, though the defect may have more electrons to lose. So a level may be missing where the Fermi level is low.", "The charge +2 is stable by only 0.10 eV, which is within this method's error, so it may not be stable at all. In the study in r²SCAN, the last hole at a charge of +3 and +2 is bound hardly more deeply, if at all, than one that traps itself in the perfect crystal, which gains 0.43 eV with its self-interaction avoided. So it may belong or pass to the host, and those charges may not be stable. HSE06 often makes so wide a gap too narrow, by a few tenths of an eV or, in the widest, by over 2 eV, so levels may lie further from one edge or both than is given, and one just inside the true gap may be missed.", "The search can miss holes that are trapped on separate anions, and the hybrid was given a further start for them only where its notes say so, on one choice of atoms. So a state with several holes may lie lower than any here, by some tenths of an eV or more, which would move or add levels on the valence band's side."], "on DD-RSH-CAM": ["Our DFT code then relaxed the perfect cell and eight of the defect's structures in DD-RSH-CAM, on the same lattice. The perfect cell's atoms moved by up to 0.01 Å, which gained 0.05 eV, and the defect's structures were given the same moves beforehand. The valence-band top and the gap of 7.28 eV are DD-RSH-CAM's by our DFT code for the crystal's own cell, whose atoms were relaxed likewise, but on a k-mesh and with its symmetry kept. That widened the gap by 0.05 eV. DD-RSH-CAM's share of exact exchange falls from 100% at short range to 24% at long range, which is the inverse of the crystal's electronic permittivity, and is half way between at 0.3 Å.", "At each structure's end our DFT code searched for a lower electronic state, with the net spin free. The atoms were held in that search, so it can miss a state that is lower only once they have moved. For the states that count it found none more than 0.03 eV lower.", "Last, this hybrid relaxed the defect straight from each supplied structure. At +2 and +1 that gave the state that counts, whose gain on relaxing is from there. At +3 that gave no clearly lower state that is counted.", "With r²SCAN, VASP also relaxed the states that are stable or nearly so in a larger supercell, of 160 atoms whose images lie 13.9 Å apart, and corrected them likewise. That changed their energies by −0.01 eV at +3, −0.02 eV at +2, −0.04 eV at +1, −0.10 eV at 0 and −0.13 eV at −1. DD-RSH-CAM wasn't run in that cell, and its energies at those charges are given the same changes. Any other charge takes the change of the nearest one that was repeated.", "As the Fermi level rises through the gap, the defect's charge goes from +3 to +2, then +1, then −1. (+3/+2) lies 0.87 eV above the valence-band top and 6.41 eV below the conduction-band bottom. (+2/+1) lies 1.48 eV above the valence-band top and 5.79 eV below the conduction-band bottom. (+1/−1) lies 3.21 eV above the valence-band top and 4.06 eV below the conduction-band bottom. It takes more than one electron at once (negative U), and there the charge 0 lies 0.51 eV higher.", "Counting from the valence-band top, the study from r²SCAN's energies, in HSE06's gap of 5.7 eV, has (+3/+2) at 0.40 eV; (+2/+1) at 0.53 eV; (+1/−1) at 2.18 eV. That puts (+3/+2) 5.30 eV, (+2/+1) 5.16 eV and (+1/−1) 3.51 eV below HSE06's conduction-band bottom.", "At a charge of −1, it has 4 Sc at 2.38 to 2.75 Å and 6 O at 2.52 to 2.76 Å. At a charge of +1, it has 4 Sc at 2.35 to 2.56 Å and 3 O at 2.67 to 2.86 Å, and one O atom has moved 2.6 Å away from it, and two O have formed a bond of 1.42 Å. At a charge of +2, with one unpaired electron and 90% of the atoms' spin on two O, it has 4 Sc at 2.39 to 2.58 Å and 4 O at 2.68 to 2.88 Å, and one O atom has moved 2.8 Å away from it, and two O have formed a bond of 1.29 Å. At a charge of +3, it has 2 O at 1.55 Å, and one Sc atom has moved 1.6 Å away from it.", "The defect's own relaxation in DD-RSH-CAM gained 0.80 eV at +3, 0.32 eV at +2, 0.07 eV at +1, 0.05 eV at 0 and 0.04 eV at −1.", "The study stops at a charge of +3, though the defect may have more electrons to lose. So a level may be missing where the Fermi level is low.", "In the study in r²SCAN, the last hole at a charge of +3 and +2 is bound hardly more deeply, if at all, than one that traps itself in the perfect crystal, which gains 0.43 eV with its self-interaction avoided. So it may belong or pass to the host, and those charges may not be stable. In our tests on oxides of Zn, Cd or main-group metals, DD-RSH-CAM's gap was usually wider than the measured one, in nine of them by 0.7 eV on average. So this gap may be too wide, and levels may lie nearer one edge or both than is given.", "The search can miss holes that are trapped on separate anions, and the hybrid was given a further start for them only where its notes say so, on one choice of atoms. So a state with several holes may lie lower than any here, by some tenths of an eV or more, which would move or add levels on the valence band's side."]}, "run_times": ["HSE06 single point, with a search for lower states, in our DFT code (80 atoms): 18 s on one H200.", "HSE06 relaxation, with a search for lower states, in our DFT code (80 atoms): 15 s on one H200.", "HSE06 band edges of the host in our DFT code (40 atoms): 44 s on 16 vCPUs (AMD EPYC).", "HSE06 relaxation of the host's own cell in our DFT code (40 atoms): 368 s on 8 vCPUs (Intel Xeon).", "HSE06 band edges of the host in our DFT code (40 atoms): 79 s on 8 vCPUs (AMD EPYC).", "HSE06 relaxation, with a search for lower states, in our DFT code, 6 runs (81 atoms): 479 to 2,008 s each on 8 vCPUs (AMD EPYC, Intel Xeon).", "DD-RSH-CAM single point, with a search for lower states, in our DFT code (80 atoms): 509 s on 8 vCPUs (AMD EPYC).", "DD-RSH-CAM relaxation, with a search for lower states, in our DFT code, 6 runs (80 to 81 atoms): 453 to 3,684 s each on 8 vCPUs (AMD EPYC, Intel Xeon).", "DD-RSH-CAM band edges of the host in our DFT code, 2 runs (40 atoms): 67 to 193 s each on 16 vCPUs (AMD EPYC, Intel Xeon).", "DD-RSH-CAM relaxation of the host's own cell in our DFT code (40 atoms): 847 s on 8 vCPUs (Intel Xeon).", "HSE06 relaxation, with a search for lower states, in our DFT code, 3 runs (81 atoms): 18 to 43 s each on one H100.", "DD-RSH-CAM relaxation, with a search for lower states, in our DFT code, 3 runs (81 atoms): 34 to 65 s each on one H100.", "HSE06 single point of a reference in our DFT code (2 atoms): 6 s on 8 vCPUs (AMD EPYC).", "r²SCAN single point, with a search for lower states, in our DFT code, 5 runs (80 to 81 atoms): 55 to 266 s each on 8 vCPUs (AMD EPYC, AMD EPYC 9755, Intel Xeon).", "r²SCAN single point of a reference in our DFT code (2 atoms): 4 s on 8 vCPUs (AMD EPYC).", "G₀W₀ of the host in our DFT code (40 atoms): 17 s on 16 vCPUs (AMD EPYC).", "G₀W₀ of a doped supercell in our DFT code, 3 runs (81 atoms): 121 to 227 s each on 16 vCPUs (AMD EPYC 9755, Intel Xeon)."]}